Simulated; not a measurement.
{"formula": "Sr2SnSbS5", "space_group": "Cmc2_1", "property": "Mössbauer parameters", "of": {"nucleus": "121Sb"}, "method": {"name": "r²SCAN+rVV10", "program": "dft", "known_error": "In our tests its isomer shifts missed 16 measured ones by 0.5 mm/s on average, and its quadrupole couplings missed 83 measured ones of various elements, three of them Sb's, by 10% in the median."}, "notes": ["The parameters are for atoms at rest. Velocities are for the γ ray of 37.13 keV. The coupling is eQVzz, for the ground level's tabulated quadrupole moment Q of −543 mb (Stone, IAEA, INDC(NDS)-0833, 2021).", "The isomer shift is against InSb, from the density at the nucleus by a straight line that is fitted to the measured shifts of 16 sites. In our tests that line put InSb itself at +0.47 mm/s, and not at zero. How well it ranks similar crystals hasn't been tested.", "Spin–orbit coupling is left out, which can move the gradients at and beside Sn and Sb. In our tests it moved some heavy elements' by next to nothing, and Bi's in Bi₂Se₃ by over half."], "structure": {"cell": {"a": 4.349, "b": 17.538, "c": 11.864}, "sites": [["Sr", "4a", 0, 0.1127, 0], ["Sr", "4a", 0, 0.1275, 0.3783], ["Sn", "4a", 0, 0.4432, 0.2324], ["Sb", "4a", 0, 0.2199, 0.6599], ["S", "4a", 0, 0.0387, 0.6375], ["S", "4a", 0, 0.2832, 0.0212], ["S", "4a", 0, 0.3149, 0.327], ["S", "4a", 0, 0.3588, 0.6852], ["S", "4a", 0, 0.4946, 0.9155]], "relaxed_in": "r²SCAN+rVV10", "starting_structure": "a calculated one from the Alexandria database"}, "values": {"sites": {"Sb": {"isomer_shift_mm_per_s": -7.19, "quadrupole_coupling_mm_per_s": -7.57, "Vzz_1e21_V_per_m2": 17.3, "asymmetry": 0.55, "Vzz_axis": "along a"}}}, "ground_state": {"method": "r²SCAN+rVV10", "program": "dft", "energy_above_hull_meV_per_atom": 92, "magnetic_order": "none"}, "notes_on_the_results": {"notes": ["By Löwdin's projections, Sb's valence shell holds 1.87 s and 2.36 p electrons, of which the p orbital along the axis of Vzz holds 0.72 electrons, and the two across it 0.82 each on average. These counts move charge from anions to cations, so they compare only between sites with like neighbours, and to about 0.03 electron. In our tests an imbalance of under 0.2 electron followed the gradient poorly. In a few test crystals an s electron was worth about −19 mm/s of shift, and a p electron +1."]}, "run_times": {"this_property": ["r²SCAN+rVV10 single point with electric field gradients, 2 runs (18 atoms): 24 s (240 k-points) and 48 s (450 k-points) on 16 vCPUs (AMD EPYC).", "r²SCAN+rVV10 single point (18 atoms, 240 k-points): 44 s on 16 vCPUs (AMD EPYC).", "Together these used 31 vCPU-minutes."]}}